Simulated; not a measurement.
{"formula": "CuMn2O4", "space_group": "I4_1/amd", "property": "surface energy and work function", "of": {"face": "(1 0 1)", "termination": "half a plane of Mn, with Cu at 0.60 Å beneath it as cut"}, "method": {"name": "r²SCAN on a slab", "program": "dft", "known_error": "In our r²SCAN tests on four faces of Fe and Ni, work functions were 0.25 to 1.0 eV too low, and Fe's mean surface energy matched measurement; other magnets' are untested."}, "notes": ["The slab was started in the crystal's magnetic order, and no other was tried at the face.", "The surface stress is rough: in our test on one face of a metal, it went from 0.8 to 1.9 N/m with the mesh and the thickness.", "The moments are sizes, for each element's outermost atoms, however deep those lie. Each is within a sphere whose radius is about 0.4 of its atom's shortest bond, so a change in that bond at the face changes the value by that alone.", "The cut leaves half of one plane on each side, and a face that ends in a whole plane can have very different values.", "The cut breaks 10.0 Mn–O (1.91 to 2.01 Å) and 6.7 Cu–O (1.99 Å) bonds per nm², for the two new faces together.", "The slab's atoms weren't shaken in DFT, so any distortion that orders the orbitals at the face may have been missed. In our tests with a U on six faces whose ions have a choice of orbitals, shaking lowered two surface energies, by 12 and 23%.", "The slab is bare and stoichiometric. A learned potential (PET-OMat) chose its cut and starting positions, from which r²SCAN relaxed it. A reconstruction may have been missed, and no other thickness was tried.", "The remaining notes are on the crystal's structure and ground state.", "r²SCAN binds monovalent Cu in oxides too weakly against divalent Cu and the metal, by about 0.1 eV for each Cu atom in our test against measurement. So it makes Cu₂O unstable against CuO and Cu, though the real one is stable.", "Without a U, r²SCAN can turn an insulating oxide or halide with moments into a metal.", "r²SCAN can give a metal moments that are too large, or that the real one lacks, and can choose the wrong order."], "caution": "Some of these results are doubtful; see the notes after them.", "values": {"surface_energy_J_per_m2": 0.86, "work_function_eV": null, "tensile_surface_stress_averaged_over_directions_N_per_m": -0.5, "outer_atoms_move_out_from_slab_middle_A": {"Mn": -0.01}, "moment_within_spheres_of_topmost_atoms_μB": {"Mn": 3.75}, "their_moment_within_spheres_in_the_crystal_μB": {"Mn": 2.98}}, "structure": {"origin_choice": 2, "cell": {"a": 5.987, "c": 7.997}, "sites": [["Cu", "4a", 0, 0.75, 0.125], ["Mn", "8d", 0, 0, 0.5], ["O", "16h", 0, 0.0272, 0.262]], "relaxed_in": "r²SCAN", "starting_structure": "a calculated one from the Materials Project", "slab": {"atoms": 84, "thickness_A": 14.4, "surface_cell": {"a": 5.82, "b": 10.28, "gamma": 88.1}}}, "ground_state": {"method": "r²SCAN", "program": "dft", "energy_above_hull_meV_per_atom": 28, "magnetic_order": "antiferromagnetic"}, "notes_on_the_results": {"notes": ["The crystal has next to no gap, but the slab has one of 0.27 eV, and its Fermi level is taken at the middle of that. So its levels are unreliable, and aren't given as values.", "In r²SCAN+U (U = 1.7 eV on Mn) the crystal is a metal. Here it's relaxed and cut without the U, which our slabs keep only for closed shells, or for magnets with a clear gap. The slab's d or f electrons may still have settled in other orbitals than the crystal's, which isn't checked directly.", "Another cut of this face gives 1.03 J/m², as the mean of its two sides.", "The remaining notes are on the crystal's structure and ground state.", "The crystal's relaxation began in space group Fd-3m with 14 atoms in the primitive cell, and didn't keep that symmetry.", "Another structure of this formula, one from the Materials Project in space group Imma, lies 15 meV per atom below the crystal.", "Against the structure on which the magnetic orders were first compared, the lowest one's relaxation strains the crystal by up to 4.2%."]}, "run_times": {"this_property": ["The learned potential PET-OMat, first guess at the structure, which DFT may not use (14 atoms): 11 s on 4 vCPUs (AMD EPYC).", "The learned potential PET-OMat, screening and relaxations of candidate slabs, 4 runs: from 92 s (at most 134 atoms, 1 face) to 6.1 min (at most 96 atoms, 12 faces) on 16 vCPUs (AMD EPYC), summing to 15 min.", "r²SCAN relaxation in a fixed cell, 7 runs (spin-polarised, cell with vacuum): from 1.8 min (42 atoms, 49 k-points, 6 steps) to 10 min (84 atoms, 28 k-points, 12 steps) on 16 vCPUs (AMD EPYC), summing to 48 min.", "r²SCAN single point, 14 runs (spin-polarised): from 46 s (14 atoms, 1,400 k-points) to 9.3 min (84 atoms, 50 k-points, cell with vacuum) on 16 vCPUs (AMD EPYC), summing to 61 min.", "r²SCAN single point with band energies, 2 runs (84 atoms, spin-polarised, cell with vacuum): 7.9 min (49 k-points, bands at 16 k-points) and 8.1 min (60 k-points, bands at 22 k-points) on 16 vCPUs (AMD EPYC).", "Together these used 37 vCPU-hours.", "These runs were for 7 cuts of its faces together."]}}